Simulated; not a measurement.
{"formula": "Mg2CdP2", "space_group": "P3m1", "property": "refractive index and optical absorption", "method": {"name": "r²SCAN by independent particles, moved to HSE06's gap, without excitons, local fields, phonons or spin–orbit coupling", "program": "dft", "known_error": "In our tests on 54 crystals with direct gaps over 1.2 eV, it missed the refractive index measured below the gap by 3% on average, while Abbe numbers were about a quarter too high, and absorption near the edge was often only half the measured."}, "notes": ["The onsets share the error of HSE06's gap. In our tests on 150 semiconductors to which it gave 1 to 4 eV, HSE06 missed the measured gap by 0.3 eV on average, and was up to about 1 eV too narrow in ionic ones.", "The remaining notes are on the crystal's structure and ground state.", "The gap in r²SCAN is typically 20 to 30% too narrow, by our tests."], "caution": "Some of these results are doubtful; see the notes after them.", "values": {"refractive_index_at_long_wavelengths": 3.1, "electronic_permittivity": 9.62, "refractive_index_at_589_nm": 3.6, "refractive_index_at_589_nm_by_polarisation": {"across c": 3.54, "along c": 3.71}, "birefringence_at_long_wavelengths": 0.12, "birefringence_at_589_nm": 0.165, "abbe_number": null, "onset_of_direct_absorption_at_1_per_μm_eV": 1.84, "onset_above_band_gap_eV": 0.43, "onset_of_direct_absorption_at_10_per_μm_eV": 2.67, "direct_absorption_at_589_nm_per_μm": 2.9, "efficiency_of_an_ideal_solar_cell_0.5_μm_thick_by_direct_absorption_percent": 19.5}, "structure": {"cell": {"a": 4.161, "c": 6.659}, "sites": [["Mg", "1a", 0, 0, 0], ["Mg", "1b", "1/3", "2/3", 0.3555], ["Cd", "1c", "2/3", "1/3", 0.7226], ["P", "1a", 0, 0, 0.5834], ["P", "1c", "2/3", "1/3", 0.1289]], "relaxed_in": "r²SCAN", "starting_structure": "a guess, made by putting other elements into another crystal's structure, and relaxing or resizing it with learned potentials"}, "ground_state": {"method": "r²SCAN", "program": "dft", "energy_above_hull_meV_per_atom": 42, "magnetic_order": "none"}, "notes_on_the_results": {"notes": ["Every transition is moved up by 0.18 eV, which makes the least direct gap 1.67 eV, as in HSE06. The band gap in HSE06 is 1.42 eV, and without phonons nothing is absorbed between the two.", "The transition across r²SCAN's least direct gap, at Γ, is allowed: its Kane energy 2|p|²/m is 3.20 eV, as a mean over polarisations (0.00 across c and 9.6 along c).", "Some polarisation reaches 1 per μm at 1.73 eV, and at 1.86 eV all of them do, a spread of 0.13 eV. By axis, it is first reached at 1.86 eV across c and 1.73 eV along c.", "Up to 9 eV, the mean ε₂, smoothed by 0.1 eV, has peaks of 18 at 3.8 eV and 19 at 4.5 eV.", "Light of 589 nm lies above the direct gap, so the index there is the real part of a complex one, which we haven't tested and which can change fast with the wavelength. The mean index rises by 0.4149 from 656 to 486 nm, for an Abbe number of 6.3, which doesn't count, since the crystal absorbs at or near those wavelengths.", "Sunlight (AM1.5G) offers 32.2 mA/cm² above the band gap of 1.42 eV, of which a film 500 nm thick on a mirror, with no reflection at its front, absorbs 19.1 by direct transitions. With only the radiative loss of a perfect absorber with that gap, a film's efficiency would be 19.5%."]}, "run_times": {"this_property": ["HSE06 single point with band energies (5 atoms, 196 k-points, bands at 4 k-points): 28 s on 16 vCPUs (Intel Xeon).", "r²SCAN single point with independent-particle optics (5 atoms, 240 k-points, 45 bands, k·p interpolation between the k-points): 25 s on 4 vCPUs (Intel Xeon).", "r²SCAN single point with independent-particle optics (5 atoms, 240 k-points, 1 k-point for the optics, 8 empty bands): 12 s on 4 vCPUs (Intel Xeon).", "Together these used 9.9 vCPU-minutes."]}}